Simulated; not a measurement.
{"material": "amorphous Si₄O₅N₂", "defect": "As in place of Si", "method": "These results are calculated by density functional theory, in the hybrid HSE06 unless a key names another functional. The film is modelled by 6 periodic cells, with no surface, which were chosen from 32 for a low energy, a wide gap and few dangling bonds. First learned NEP potentials quenched them from the melt at about 4 K/ps and a chosen density, with springs against gas molecules, and the learned PET-MAD-S 1.6 annealed those. r²SCAN then aged each by keeping whichever of over 100 local disturbances lowered it, and r²SCAN+rVV10 relaxed it to zero stress. Plain r²SCAN then relaxed its atoms once more. Each site is a random Si atom of a cell. The film only relaxes about the defect, and isn't melted or annealed with it, so an impurity that was there during growth may be bonded otherwise. Our plane-wave PAW DFT code relaxed each charge at fixed volume and spin, first in r²SCAN (500 eV) from distorted starts and from the neighbouring charges' structures, and then in HSE06 (450 eV) from the best of those, at the k-point (¼, ¼, ¼), with Γ too for the band edges. Spin–orbit coupling and zero-point motion are left out. Charged cells have Kumagai and Oba's correction, and vertical levels that of Gake et al., both in our own code, with the film's dielectric constants from perturbation theory in r²SCAN, at Γ in one to three of its cells.", "known_error": "In our tests, mostly on vacancies, H and main-group guests in oxides and nitrides, a site's thermodynamic level in HSE06 moved by 0.05 eV in VASP at the same structures (root mean square), by 0.2 in a cell four times as large, and by 0.2 with 60% more starts, which moved a mean of six sites by 0.1. Most hardly moved, and a few by 1 eV or more. Those starts moved HSE06's vertical levels by 0.4 eV, and formation energies in both HSE06 and r²SCAN by 0.2, apart from two sites in Si₃N₄. Where we compared them, HSE06's gaps of such cells lay from about 1.5 eV under measured ones (SiO₂ and AlN) to about 1 over (Nb₂O₅), so whether a level near an edge is in a real film's gap isn't settled.", "check_against_measurements": "We found no measured level of an identified defect in an amorphous nitride. In HSE06, eleven vertical levels in amorphous oxides were 0.9 eV from measured absorption, photoemission and detrapping energies (root mean square), which misses our bar of 0.6, though an absorption also has the attraction that these leave out. The error in a change was 1.2 eV, against 2.1 for predicting none. HSE06's thermodynamic levels in two silicate glasses failed against redox potentials in melts: under 80% of pairs were in order, and changes were worse than predicting none. A melt compensates each charge and these cells don't, and the errors follow the defect's charge, by about 1 eV for each unit.", "warnings": ["Some of these results are doubtful; see the notes after them."], "definitions": "A level is the Fermi level at which two relaxed charges are equal in energy, whatever barrier lies between them. A vertical level keeps the atoms of its first charge, and has no attraction between electron and hole. Each method's edges are its own highest filled and lowest empty levels of the same cell with nothing added. They can be tail states, and they and the film's own traps can lie on the miscoordinated atoms that a fast quench leaves. U is the level at which a charge gains an electron less that at which it loses one. It is given only at sites where every carrier is on or beside the defect, and the spin on the As changes in both steps with no bond between anions made or broken, so its mean needn't be the difference of the mean levels. A carrier counts as spread if under about half of it lies in a sphere of 15 atoms' volume. So small a cell can't hold a shallow, hydrogen-like state. A state with no unpaired electron is spin-restricted. Each method has its own state of each charge, which is the lowest that it found, except that one with a spread carrier has to be 0.7 eV lower to count, and one with a carrier trapped elsewhere 0.5 eV. Charges that weren't tried can be lower, as the film itself can trap further carriers. A bond is any contact within 0.45 Å of the covalent radii's sum that no third atom bridges at over 80°. Formation energies have the Fermi level at the method's own valence edge, and exchange atoms with black As and Si. They leave out what the glass itself gained, where undoing the defect shows a gain. If the As held all the change, its formal valence would be the charge plus 4. An atom's spin or share is that in its Voronoi cell.", "charges_tried": ["+1", "0", "−1"], "site": "3 of 6", "place_angstrom": [11.1, 5.98, 1.97], "bonds_of_the_Si_that_was_there_in_r2scan": "O at 1.60, O at 1.61, O at 1.64, N at 1.75 Å", "the_host_cells_atoms_by_number_of_bonds_in_r2scan": {"N": {"2": 1, "3": 19}, "O": {"2": 49, "3": 1}, "Si": {"4": 40}}, "structure_before_relaxing_made_from_the_r2scan_host": {"lattice_angstrom": [[11.6, 0.267, -0.137], [0.267, 11.379, 0.111], [-0.137, 0.111, 11.269]], "positions_angstrom": {"N1": [10.66, 8.31, 9.76], "N2": [6.32, 10.65, 8.86], "N3": [9.03, 11.58, 1.66], "N4": [0.38, 2.73, 5.43], "N5": [5.75, 4.04, 0.46], "N6": [9.39, 2.13, 3.01], "N7": [0.46, 5.58, 5.05], "N8": [8.71, 9.1, 3.46], "N9": [8.63, 5.84, 7.69], "N10": [0.14, 0.65, 1.58], "N11": [6.67, 2.21, 2.33], "N12": [10.75, 4.31, 6.97], "N13": [6.75, 9.85, 6.01], "N14": [4.08, 11.04, 10.7], "N15": [3.14, 1.03, 8.37], "N16": [11.04, 7.17, 7.24], "N17": [11.23, 8.55, 4.75], "N18": [7.51, 11.49, 4.0], "N19": [1.23, 5.93, 2.29], "N20": [3.11, 2.29, 5.88], "O21": [8.53, 3.52, 9.01], "O22": [10.58, 6.41, 0.52], "O23": [11.06, 1.41, 7.45], "O24": [10.73, 4.4, 2.2], "O25": [3.9, 9.74, 8.29], "O26": [10.17, 6.84, 2.97], "O27": [8.75, 8.47, 7.62], "O28": [2.94, 11.08, 1.73], "O29": [3.9, 3.63, 8.17], "O30": [2.16, 3.85, 3.79], "O31": [10.66, 10.77, 3.22], "O32": [3.96, 5.94, 7.03], "O33": [4.07, 2.56, 1.99], "O34": [8.33, 3.08, 0.31], "O35": [1.47, 10.13, 3.6], "O36": [3.3, 7.2, 0.8], "O37": [1.34, 1.04, 10.48], "O38": [1.55, 10.59, 7.69], "O39": [4.62, 1.1, 4.02], "O40": [4.81, 9.13, 1.45], "O41": [5.85, 6.69, 0.59], "O42": [3.05, 4.59, 0.67], "O43": [1.83, 1.27, 3.64], "O44": [1.87, 7.54, 6.35], "O45": [5.56, 0.97, 6.52], "O46": [10.76, 10.06, 7.71], "O47": [6.25, 8.66, 4.02], "O48": [3.63, 11.07, 6.06], "O49": [3.56, 2.44, 10.71], "O50": [9.65, 4.41, 4.5], "O51": [1.16, 6.38, 10.83], "O52": [8.02, 4.45, 2.36], "O53": [11.61, 11.2, 5.51], "O54": [8.81, 10.16, 10.03], "O55": [7.75, 1.23, 9.98], "O56": [11.31, 10.87, 10.62], "O57": [6.25, 4.62, 7.84], "O58": [5.22, 0.18, 1.65], "O59": [1.4, 2.96, 7.97], "O60": [4.95, 8.57, 10.26], "O61": [7.26, 5.57, 10.06], "O62": [10.77, 5.58, 9.39], "O63": [6.6, 7.23, 6.44], "O64": [3.04, 6.22, 4.48], "O65": [4.67, 5.67, 9.63], "O66": [4.3, 8.2, 5.75], "O67": [10.1, 9.19, 1.02], "O68": [8.22, 11.56, 7.68], "O69": [10.29, 2.01, 10.48], "O70": [8.93, 7.15, 5.3], "Si71": [2.94, 1.07, 10.08], "Si72": [4.12, 3.39, 0.61], "Si73": [5.16, 1.51, 2.57], "Si74": [10.22, 0.91, 2.2], "Si75": [3.32, 6.95, 5.93], "Si76": [3.11, 10.95, 7.59], "Si77": [7.33, 9.91, 4.32], "Si78": [1.48, 0.11, 2.59], "Si79": [4.7, 5.01, 8.13], "Si80": [7.89, 1.13, 2.8], "Si81": [7.65, 4.85, 8.64], "Si82": [8.73, 2.47, 10.25], "Si83": [4.25, 1.02, 5.56], "Si84": [11.66, 11.25, 7.12], "Si85": [5.82, 5.58, 10.8], "Si86": [10.34, 5.67, 7.84], "Si87": [4.74, 7.85, 0.46], "Si88": [5.88, 8.44, 5.6], "Si89": [10.32, 8.54, 8.07], "Si90": [9.41, 10.02, 2.23], "Si91": [8.19, 7.19, 6.76], "Si92": [10.2, 9.68, 10.7], "Si93": [9.71, 7.88, 4.1], "Si94": [9.41, 3.85, 3.0], "Si95": [1.88, 2.52, 4.67], "Si96": [2.24, 5.98, 0.85], "Si97": [0.07, 2.6, 7.14], "Si98": [2.92, 2.53, 7.57], "Si99": [11.06, 4.46, 5.28], "Si100": [11.49, 0.99, 10.96], "Si101": [11.18, 6.78, 10.39], "Si102": [7.14, 3.5, 1.34], "Si103": [1.76, 5.41, 3.88], "Si104": [6.72, 11.09, 7.17], "Si105": [0.36, 7.08, 5.94], "Si106": [4.88, 10.02, 9.55], "Si107": [7.88, 11.23, 9.26], "Si108": [11.73, 10.12, 4.33], "Si109": [4.36, 10.63, 1.11], "As110": [11.1, 5.98, 1.97]}}, "gap_in_hse06_ev": 5.06, "gap_in_r2scan_ev": 4.09, "levels": [{"charges": "+1/0", "above_valence_edge_in_hse06_ev": 2.02, "below_conduction_edge_in_hse06_ev": 3.04, "above_valence_edge_in_r2scan_ev": 1.18}, {"charges": "0/−1", "above_valence_edge_in_hse06_ev": 1.81, "below_conduction_edge_in_hse06_ev": 3.26, "above_valence_edge_in_r2scan_ev": 1.16}, {"charges": "+1/−1", "above_valence_edge_in_hse06_ev": 1.92, "below_conduction_edge_in_hse06_ev": 3.15, "above_valence_edge_in_r2scan_ev": 1.17}], "vertical_levels": [{"from_charge": "+1", "to_charge": "0", "above_valence_edge_in_hse06_ev": 4.25, "below_conduction_edge_in_hse06_ev": 0.81}, {"from_charge": "0", "to_charge": "+1", "above_valence_edge_in_hse06_ev": -0.51, "below_conduction_edge_in_hse06_ev": 5.57, "notes_on_hse06": ["Here it lies within the valence band."]}, {"from_charge": "0", "to_charge": "−1", "above_valence_edge_in_hse06_ev": 3.36, "below_conduction_edge_in_hse06_ev": 1.7}], "u_by_charge_in_hse06_ev": {"0": -0.22}, "states_in_hse06": [{"charge": "+1", "unpaired_electrons": 0, "lowest_of_the_charges_tried_at_fermi_levels": "below 1.92 eV", "formation_energy_in_r2scan_ev": 5.32, "correction_included_in_hse06_ev": 0.44, "bonds_of_the_added_As": "O at 1.67, O at 1.67, O at 1.70, N at 1.78 Å", "unpaired_electrons_tried_in_either_method": [0], "starts": {"HSE06": 1, "r²SCAN": 12}, "largest_force_ev_per_angstrom": 0.031}, {"charge": "0", "unpaired_electrons": 1, "carriers": "on or beside the defect", "formation_energy_in_r2scan_ev": 6.5, "bonds_of_the_added_As": "O at 1.74, O at 1.74, O at 1.76, N at 2.33 Å", "atoms_with_most_spin": [{"atom": "N19", "spin": 0.48, "from_the_added_atom_angstrom": 2.3, "bonds": "Si at 1.69, Si at 1.70, As at 2.33 Å"}, {"atom": "As110", "spin": 0.23}], "unpaired_electrons_tried_in_either_method": [1], "starts": {"HSE06": 1, "r²SCAN": 10}, "largest_force_ev_per_angstrom": 0.02, "relaxed_positions_of_atoms_that_moved_over_0.15_angstrom": {"N19": [1.71, 6.09, 2.39], "O22": [10.28, 6.36, 0.43], "O26": [9.73, 6.76, 2.94], "O32": [3.93, 6.05, 7.2], "O36": [3.35, 7.23, 0.44], "O51": [1.0, 6.33, 11.03], "O60": [5.16, 8.64, 10.25], "O64": [3.19, 6.06, 4.68], "Si103": [1.92, 5.39, 3.92]}}, {"charge": "−1", "unpaired_electrons": 0, "carriers": "on or beside the defect", "lowest_of_the_charges_tried_at_fermi_levels": "above 1.92 eV", "formation_energy_in_r2scan_ev": 7.67, "correction_included_in_hse06_ev": 0.27, "bonds_of_the_added_As": "O at 1.78, O at 1.78, O at 1.80 Å", "unpaired_electrons_tried_in_either_method": [0, 2], "starts": {"HSE06": 1, "r²SCAN": 16}, "largest_force_ev_per_angstrom": 0.01, "relaxed_positions_of_atoms_that_moved_over_0.15_angstrom": {"N17": [11.14, 8.45, 4.61], "N19": [2.15, 6.22, 2.5], "O22": [10.13, 6.34, 0.37], "O24": [10.56, 4.34, 2.05], "O26": [9.58, 6.72, 2.93], "O32": [3.93, 6.18, 7.39], "O36": [3.33, 7.21, 0.2], "O40": [4.68, 9.05, 1.42], "O42": [3.06, 4.59, 0.49], "O51": [0.92, 6.33, 11.21], "O52": [7.91, 4.37, 2.45], "O58": [5.11, 0.08, 1.75], "O60": [5.23, 8.68, 10.25], "O64": [3.24, 5.85, 4.94], "Si75": [3.32, 6.94, 6.1], "Si93": [9.53, 7.84, 4.07], "Si96": [2.4, 6.06, 0.9], "Si103": [2.06, 5.41, 3.89], "As110": [10.93, 6.1, 1.95]}}], "notes_on_the_results": {"warnings": ["HSE06 often shares a hole between two O in silica, as at five of our six sites of Al there, where spin resonance finds it on one."]}}